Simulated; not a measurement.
{"formula": "MoO3", "space_group": "Pc", "property": "effective masses", "method": {"name": "r²SCAN+rVV10 without spin–orbit coupling or phonons, as the bare bands' conductivity masses, averaged over each edge's carriers at 300 K", "program": "The DFT code and BoltzTraP2 26.3.1", "known_error": "We have no test on bands as narrow as its holes', whose masses depend strongly on the functional, and whose real carriers often hop as small polarons, while in our tests the electrons' masses of 12 semiconductors were 8% off HSE06's."}, "notes": ["A carrier's mass is the harmonic mean over directions.", "The distance to the next band is the least at one k-point, among the states within 0.1 eV of the edge.", "Coordinates of k are in the reciprocal axes of the conventional cell.", "The remaining notes are on the crystal's structure and ground state.", "The gap in r²SCAN+rVV10 is typically 20 to 30% too narrow, by our tests."], "caution": "The crystal's structure or ground state is in some doubt; see the notes after the results.", "values": {"electron_mass_mₑ": 1.9, "electron_masses_by_direction_mₑ": {"at 11° from c": 1.3, "along b": 2.4, "at 11° from the normal to the bc plane": 2.7}, "electron_density_of_states_mass_mₑ": 5.8, "effective_density_of_conduction_states_at_300_K_per_cm3": 3.5e+20, "conduction_bottom_at": "near k = (0.42, 0.34, 0.01)", "distance_to_the_next_conduction_band_eV": 0.02, "hole_mass_mₑ": 3.9, "hole_masses_by_direction_mₑ": {"along b": 2.5, "at 3° from the normal to the ab plane": 3.2, "at 3° from a": 14}, "hole_density_of_states_mass_mₑ": 4.7, "effective_density_of_valence_states_at_300_K_per_cm3": 2.5e+20, "valence_top_at": "Γ", "distance_to_the_next_valence_band_eV": 0.03}, "structure": {"cell": {"a": 7.474, "b": 5.168, "c": 5.364, "beta": 90.73}, "sites": [["Mo", "2a", 0, 0.2684, 0], ["Mo", "2a", 0.4997, 0.2498, 0.0074], ["O", "2a", 0.0689, 0.452, 0.6666], ["O", "2a", -0.018, 0.0423, 0.2409], ["O", "2a", 0.2742, 0.1612, -0.0282], ["O", "2a", 0.5693, -0.0465, 0.7526], ["O", "2a", 0.4804, 0.548, 1.1624], ["O", "2a", 0.7732, 0.3379, 0.942]], "relaxed_in": "r²SCAN+rVV10", "starting_structure": "a calculated one from the Alexandria database"}, "ground_state": {"method": "r²SCAN+rVV10", "program": "dft", "energy_above_hull_meV_per_atom": 17, "magnetic_order": "none"}, "notes_on_the_results": {"notes": ["The remaining notes are on the crystal's structure and ground state.", "The crystal's relaxation moved far from the starting structure.", "The crystal's strongest bonds, judged by their lengths, formed layers before its relaxation, and now form a three-dimensional network.", "The crystal lies 17 meV per atom above another structure of this formula, in space group P2_1/c."]}, "run_times": {"this_property": ["r²SCAN+rVV10 single point with band energies, 5 runs (16 atoms, 48 k-points): from 11 s (bands at 78 k-points) to 33 s (bands at 320 k-points) on 16 vCPUs (AMD EPYC), summing to 1.9 min.", "r²SCAN+rVV10 single point with band energies, 2 runs (16 atoms, 48 k-points): 12 s (bands at 1 k-point) and 14 s (bands at 9 k-points) on 4 vCPUs (AMD EPYC).", "BoltzTraP2, band interpolation and Boltzmann transport (16 atoms, 9 bands, 608 irreducible k-points): 29 s on 4 vCPUs (Intel Xeon).", "Together these used 34 vCPU-minutes."]}}